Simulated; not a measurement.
{"material": "amorphous SiO₂/largely crystalline HfO₂ with an oxide layer of 50% Ce and 50% Mg", "family": "dipole layers between amorphous silica and largely crystalline hafnia", "design": {"dopant": "Ce", "codopant": "Mg", "share": 50}, "added_cations_1e14_per_cm2": {"Ce": 3.63, "Mg": 3.63}, "method": "Learned potentials made this structure. NEP89 quenched the two films, and PET-MAD relaxed them, and then, with every mass set to 25 u, melted the middle of the stack at 5000 K, held it at 3200 K for 4.5 ps, cooled it to 1400 K in 9 ps and then to 100 K, and relaxed it. r²SCAN at 500 eV (PAW, Γ point, dipole correction) then relaxed it for up to 12 steps, towards 0.12 eV/Å. Atoms tagged 0 stayed where the potentials put them, and those tagged 2 moved as one body. The undoped stacks' and crystalline oxides' values were calculated beforehand in the DFT code, with the same PAW files. A threshold shift is the vacuum step of a blank, which is the same stack with a layer of HfO₂, less this stack's.", "check_against_measurements": "This method missed its check: for six elements, differences between mean shifts were 0.32 V off, where 0.25 was allowed and predicting no change gives 0.44. That supports a large change's direction, and not its size. The other quantities are unchecked. No measured shift was compared for Ce.", "limits": "There is no silicon channel, gate metal or fixed charge, and the layer was put at the interface by hand. The potentials have no explicit long-range electrostatics. PET-MAD's energies favour large dipoles more than r²SCAN's do, so it probably exaggerates differences between layers. The slab's free faces can set its gap. The melt's height is fixed by an assumed volume for each oxide, which the added thickness mostly repeats.", "note": "This is one small glass. Its step scatters from glass to glass by 0.6 to 1.2 V, depending on the layer, so only the mean of many is a prediction. A state's shares are as the DFT code divides it among the atoms, and another division would give other shares.", "zero_of_the_shifts": "The blank only adds HfO₂ to HfO₂, which should shift nothing, yet its vacuum step lies 0.26 ± 0.05 V from that of the stack with no layer, for an unknown cause. So the zero of these shifts is unsure by about that much, and those from the blank were mostly more negative than the measured ones.", "threshold_shift_of_all_cells_V": {"mean": -0.422, "standard_error": 0.064, "cells": 125, "mean_from_the_stack_with_no_layer": -0.147}, "r2SCAN": {"vacuum_step_hafnia_less_silica_eV": -1.851, "slab_gap_eV": 1.602, "highest_filled_state_shares": {"O": 0.93, "Si": 0.02, "Hf": 0.0, "Mg": 0.0, "Ce": 0.04}, "lowest_empty_state_shares": {"O": 0.03, "Si": 0.0, "Hf": 0.0, "Mg": 0.0, "Ce": 0.96}, "threshold_shift_V": 0.463, "largest_force_left_eV_per_angstrom": 0.107, "dopants": {"Ce": {"effective_coordination_number": 4.43, "oxygen_bond_angstrom": 2.191, "share_of_its_oxygens_on_Si": 0.68, "share_of_its_oxygens_on_Hf": 0.26}, "Mg": {"effective_coordination_number": 4.46, "oxygen_bond_angstrom": 2.04, "share_of_its_oxygens_on_Si": 0.5, "share_of_its_oxygens_on_Hf": 0.5}}, "Si_O_Si_bridges": 39, "oxygens_on_one_Si": 18, "O_O_bonds": 0}, "structure_from_the_learned_potentials": {"cell_angstrom": [10.5, 10.5, 29.0], "elements": "O O O Si O O Si Si O O O O O O Si O O Si Si O O O Si O O Si Si Si Si O O O Si Si O O O O O O O O O Si O Si O O O O O O Si Si Si O Si O Si O Si O O Si O Si Si O O O O O O O Hf O O O Hf O O O Hf O O O O Hf Hf Hf O Hf Hf Hf O Hf Hf O Hf O Hf Hf O O O Hf Hf O O O O O Hf O O O Hf O O O Hf Hf O Hf O Hf Hf O O O O O O O O O Hf O O O O O O O Mg O O Ce O O Mg O Mg O O Ce O O O Ce Ce O O Mg", "tags": "00101011101100111000011000001111010101111000110011001100011111110000110021212221121112122211212111211121221221111212221222212111111222112222121211111111111111111111", "positions_angstrom": [[1.993, 1.491, 8.986], [4.124, 2.274, 7.589], [3.899, 2.685, 12.209], [9.264, 4.665, 6.065], [7.122, 8.877, 12.557], [5.684, 2.677, 5.558], [4.688, 9.866, 9.7], [3.649, 4.051, 11.337], [1.917, 8.456, 12.493], [8.797, 4.752, 7.62], [9.462, 6.305, 17.768], [0.84, 5.752, 9.77], [2.145, 7.383, 8.049], [10.11, 0.345, 8.742], [5.989, 5.06, 15.064], [1.143, 0.159, 11.385], [3.498, 3.555, 9.802], [0.971, 0.713, 7.979], [4.201, 2.12, 5.983], [4.209, 0.537, 5.621], [8.827, 8.846, 6.074], [6.345, 2.69, 11.362], [8.55, 0.64, 9.148], [0.707, 1.694, 6.696], [6.186, 9.282, 6.054], [2.077, 8.446, 6.817], [9.853, 7.606, 6.384], [4.667, 9.713, 6.442], [2.437, 8.23, 14.007], [6.361, 9.832, 18.756], [7.642, 4.934, 11.964], [6.875, 4.591, 9.547], [0.854, 7.152, 9.014], [6.466, 4.279, 11.123], [7.365, 2.613, 7.688], [4.4, 4.704, 15.186], [4.688, 10.034, 8.031], [4.888, 0.764, 10.534], [0.017, 5.884, 12.371], [0.862, 8.334, 10.119], [5.969, 8.944, 10.123], [10.065, 7.369, 8.011], [2.804, 2.816, 5.41], [7.881, 3.848, 8.606], [8.266, 7.582, 10.859], [7.397, 8.938, 10.932], [1.689, 9.894, 7.421], [1.978, 3.761, 7.687], [0.301, 3.582, 10.951], [5.01, 4.941, 11.398], [3.549, 8.567, 6.141], [7.71, 10.076, 8.078], [5.172, 1.672, 11.86], [0.845, 5.071, 11.246], [2.926, 2.761, 8.556], [8.186, 3.61, 5.392], [1.425, 3.113, 6.302], [3.278, 9.288, 10.273], [8.312, 3.261, 14.351], [3.845, 10.12, 17.842], [7.953, 0.8, 16.138], [8.203, 10.36, 10.557], [5.503, 0.952, 13.27], [1.83, 9.227, 11.072], [9.304, 6.249, 5.648], [7.235, 2.443, 6.066], [7.643, 9.903, 6.467], [7.726, 0.898, 5.776], [8.602, 2.307, 9.533], [2.392, 4.932, 11.792], [0.268, 4.088, 5.731], [0.856, 7.983, 5.833], [8.307, 4.844, 23.556], [8.658, 2.334, 13.066], [1.763, 3.091, 23.18], [9.674, 3.182, 17.978], [8.305, 1.345, 23.551], [0.292, 10.092, 21.794], [9.678, 8.341, 22.081], [1.684, 1.35, 19.627], [3.467, 1.623, 15.532], [0.29, 3.093, 21.792], [5.192, 8.315, 18.072], [7.005, 1.692, 19.237], [9.534, 4.872, 19.998], [3.014, 10.099, 21.596], [4.086, 8.329, 19.871], [1.764, 10.092, 23.182], [1.764, 6.591, 23.176], [7.014, 6.592, 23.184], [7.082, 4.632, 19.398], [2.95, 3.083, 19.436], [4.43, 8.344, 22.078], [2.52, 9.938, 19.514], [3.058, 8.344, 23.548], [8.164, 10.268, 19.441], [8.336, 6.483, 19.403], [6.507, 6.967, 18.742], [7.011, 3.091, 23.18], [9.103, 4.653, 14.434], [8.394, 3.144, 19.52], [0.464, 4.858, 17.814], [0.615, 1.343, 23.608], [9.875, 7.303, 14.954], [3.058, 4.841, 23.546], [9.678, 1.342, 22.08], [0.348, 1.422, 18.052], [5.867, 8.346, 23.608], [5.54, 3.091, 21.79], [4.196, 1.326, 19.947], [8.839, 0.352, 17.519], [1.549, 8.237, 19.846], [5.329, 1.169, 18.243], [3.016, 6.594, 21.592], [4.163, 4.879, 19.953], [5.542, 6.594, 21.794], [4.425, 1.341, 22.08], [0.617, 4.845, 23.606], [8.974, 8.43, 19.739], [8.266, 10.092, 21.597], [7.013, 10.092, 23.18], [9.676, 4.842, 22.081], [8.308, 8.342, 23.554], [5.493, 5.026, 18.275], [0.617, 8.339, 23.607], [2.652, 6.656, 19.443], [1.817, 2.698, 15.347], [6.642, 3.61, 14.436], [0.786, 1.23, 16.092], [9.501, 1.296, 19.92], [4.601, 3.113, 18.085], [8.264, 6.592, 21.598], [0.292, 6.592, 21.786], [5.866, 4.842, 23.605], [6.531, 6.348, 14.216], [1.062, 2.596, 13.56], [4.429, 4.842, 22.076], [5.864, 1.342, 23.607], [3.011, 3.088, 21.593], [3.057, 1.344, 23.556], [1.547, 6.665, 17.54], [8.262, 3.096, 21.596], [1.136, 9.974, 17.906], [5.544, 10.093, 21.788], [2.984, 5.887, 16.001], [2.179, 6.707, 14.459], [5.62, 8.469, 16.204], [10.381, 1.808, 11.95], [6.514, 5.073, 16.604], [1.677, 4.833, 19.449], [2.515, 10.492, 16.265], [7.985, 10.022, 15.182], [0.433, 5.623, 14.319], [1.68, 9.094, 15.211], [4.06, 6.498, 17.789], [0.031, 8.204, 16.566], [1.256, 4.63, 15.886], [8.538, 2.22, 15.619], [6.321, 1.144, 16.396], [8.365, 6.634, 12.884], [5.993, 9.276, 14.341], [1.771, 2.974, 17.726], [3.979, 8.746, 14.011], [5.197, 2.2, 14.846]]}, "structure_after_r2SCAN": {"cell_angstrom": [10.5, 10.5, 29.0], "elements": "O O O Si O O Si Si O O O O O O Si O O Si Si O O O Si O O Si Si Si Si O O O Si Si O O O O O O O O O Si O Si O O O O O O Si Si Si O Si O Si O Si O O Si O Si Si O O O O O O O Hf O O O Hf O O O Hf O O O O Hf Hf Hf O Hf Hf Hf O Hf Hf O Hf O Hf Hf O O O Hf Hf O O O O O Hf O O O Hf O O O Hf Hf O Hf O Hf Hf O O O O O O O O O Hf O O O O O O O Mg O O Ce O O Mg O Mg O O Ce O O O Ce Ce O O Mg", "tags": "00101011101100111000011000001111010101111000110011001100011111110000110021212221121112122211212111211121221221111212221222212111111222112222121211111111111111111111", "positions_angstrom": [[1.993, 1.491, 8.986], [4.124, 2.274, 7.589], [3.94, 2.723, 12.191], [9.264, 4.665, 6.065], [7.206, 8.874, 12.47], [5.684, 2.677, 5.558], [4.684, 9.869, 9.671], [3.673, 4.083, 11.312], [1.916, 8.456, 12.41], [8.797, 4.752, 7.62], [9.5, 6.426, 17.571], [0.892, 5.746, 9.731], [2.145, 7.383, 8.049], [10.11, 0.345, 8.742], [6.025, 5.144, 14.907], [1.197, 0.18, 11.342], [3.512, 3.567, 9.792], [0.971, 0.713, 7.979], [4.201, 2.12, 5.983], [4.209, 0.537, 5.621], [8.827, 8.846, 6.074], [6.339, 2.728, 11.231], [8.55, 0.667, 9.114], [0.707, 1.694, 6.696], [6.186, 9.282, 6.054], [2.077, 8.446, 6.817], [9.853, 7.606, 6.384], [4.667, 9.713, 6.442], [2.479, 8.292, 13.901], [6.391, 9.946, 18.596], [7.668, 4.947, 11.886], [6.848, 4.644, 9.48], [0.854, 7.152, 9.014], [6.472, 4.326, 11.054], [7.365, 2.613, 7.688], [4.439, 4.784, 15.049], [4.688, 10.034, 8.031], [4.858, 0.784, 10.477], [0.04, 5.894, 12.275], [0.837, 8.36, 10.087], [5.97, 8.963, 10.105], [10.065, 7.369, 8.011], [2.804, 2.816, 5.41], [7.881, 3.848, 8.606], [8.305, 7.614, 10.726], [7.427, 8.959, 10.844], [1.689, 9.894, 7.421], [1.978, 3.761, 7.687], [0.358, 3.576, 10.864], [5.025, 4.986, 11.379], [3.549, 8.567, 6.141], [7.71, 10.076, 8.078], [5.191, 1.712, 11.762], [0.883, 5.055, 11.189], [2.926, 2.761, 8.556], [8.186, 3.61, 5.392], [1.425, 3.113, 6.302], [3.29, 9.266, 10.236], [8.336, 3.356, 14.212], [3.891, 10.217, 17.648], [8.012, 0.892, 15.958], [8.2, 10.405, 10.53], [5.57, 0.996, 13.16], [1.838, 9.242, 11.004], [9.304, 6.249, 5.648], [7.235, 2.443, 6.066], [7.643, 9.903, 6.467], [7.726, 0.898, 5.776], [8.62, 2.339, 9.514], [2.414, 4.949, 11.778], [0.268, 4.088, 5.731], [0.856, 7.983, 5.833], [8.344, 4.964, 23.354], [8.644, 2.408, 12.943], [1.8, 3.211, 22.978], [9.716, 3.283, 17.79], [8.342, 1.465, 23.349], [0.328, 10.213, 21.592], [9.714, 8.462, 21.879], [1.728, 1.449, 19.449], [3.522, 1.703, 15.398], [0.326, 3.214, 21.59], [5.241, 8.425, 17.899], [7.05, 1.813, 19.014], [9.591, 4.987, 19.784], [3.051, 10.219, 21.394], [4.12, 8.442, 19.687], [1.8, 10.212, 22.98], [1.8, 6.711, 22.973], [7.051, 6.712, 22.981], [7.137, 4.751, 19.204], [3.004, 3.186, 19.239], [4.466, 8.464, 21.876], [2.564, 10.042, 19.322], [3.094, 8.464, 23.346], [8.195, 10.383, 19.251], [8.376, 6.599, 19.207], [6.544, 7.076, 18.574], [7.047, 3.212, 22.978], [9.14, 4.732, 14.322], [8.431, 3.254, 19.321], [0.485, 4.952, 17.671], [0.652, 1.463, 23.406], [9.924, 7.379, 14.786], [3.095, 4.962, 23.344], [9.714, 1.462, 21.878], [0.391, 1.518, 17.88], [5.903, 8.466, 23.406], [5.576, 3.211, 21.588], [4.244, 1.435, 19.744], [8.878, 0.448, 17.343], [1.589, 8.344, 19.654], [5.37, 1.275, 18.037], [3.053, 6.714, 21.39], [4.21, 4.999, 19.76], [5.579, 6.714, 21.591], [4.462, 1.462, 21.878], [0.653, 4.965, 23.404], [9.008, 8.546, 19.531], [8.302, 10.213, 21.395], [7.05, 10.212, 22.978], [9.712, 4.963, 21.879], [8.345, 8.462, 23.352], [5.542, 5.144, 18.096], [0.654, 8.46, 23.404], [2.695, 6.764, 19.258], [1.87, 2.794, 15.206], [6.669, 3.694, 14.288], [0.829, 1.327, 15.922], [9.542, 1.414, 19.729], [4.646, 3.226, 17.894], [8.301, 6.712, 21.396], [0.329, 6.712, 21.584], [5.902, 4.962, 23.403], [6.557, 6.423, 14.059], [1.085, 2.709, 13.446], [4.465, 4.962, 21.874], [5.9, 1.462, 23.404], [3.048, 3.208, 21.391], [3.093, 1.464, 23.354], [1.575, 6.772, 17.372], [8.298, 3.216, 21.394], [1.173, 10.072, 17.726], [5.581, 10.214, 21.585], [3.035, 5.956, 15.874], [2.224, 6.777, 14.363], [5.75, 8.542, 16.061], [10.382, 1.82, 11.872], [6.576, 5.166, 16.438], [1.731, 4.938, 19.269], [2.557, 10.581, 16.091], [8.09, 10.133, 14.982], [0.478, 5.677, 14.199], [1.697, 9.173, 15.073], [4.099, 6.611, 17.605], [0.093, 8.27, 16.408], [1.286, 4.713, 15.756], [8.576, 2.332, 15.488], [6.37, 1.197, 16.198], [8.414, 6.678, 12.761], [6.044, 9.399, 14.197], [1.812, 3.071, 17.563], [3.995, 8.857, 13.932], [5.224, 2.304, 14.68]]}, "run_times": ["melt and quench of 2 cells with the learned potential PET-MAD, 64 runs (164 atoms): 2,116 to 5,305 s each on 4 vCPUs (AMD EPYC, Intel Xeon).", "r²SCAN relaxation, 128 runs (164 atoms): 418 to 20,547 s each on 16 vCPUs (AMD EPYC, Intel Xeon).", "HSE06 single point, 4 runs (164 atoms): 503 to 865 s each on 16 vCPUs (AMD EPYC, Intel Xeon)."]}